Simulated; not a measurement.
{"formula": "FrK4F5", "space_group": "C2/m", "property": "lattice thermal conductivity", "of": {"temperature_K": 300}, "method": {"name": "the phonons' Boltzmann equation with three-phonon, four-phonon and isotope scattering, and wave-like tunnelling between branches, on forces from r²SCAN", "program": "The DFT code, phono3py 4.13 and FourPhonon 1.3, with our own scripts for the force constants", "known_error": "In our tests near 300 K, some in PBEsol, crystals that were too anharmonic for this method or had imaginary modes came out at 0.3 to 4 times the measured value."}, "notes": ["The crystal is taken as perfectly ordered, and any mixing of its elements on one kind of site, as in a solid solution, would usually lower the conductivity, and greatly if their masses differ widely.", "An element's sites are numbered in the order in which the structure lists them.", "Fr is taken as one isotope, and the defects that radioactive decay leaves in a real crystal, which lower its conductivity, are left out.", "Wavevectors q are in the reciprocal axes of the conventional cell.", "The vibrations are calculated without spin–orbit coupling, which can shift them with such heavy atoms.", "The remaining notes are on the crystal's structure and ground state.", "Nearly all the compounds of Fr from which the hull is built are copies of like elements' compounds, so a missing competing phase is likelier than usual.", "The gap of a halide in r²SCAN is typically 25 to 35% too narrow, by our tests.", "With spin–orbit coupling a gap in r²SCAN is usually too narrow, so it needn't be nearer the real one than the gap without."], "caution": "Some of these results are doubtful; see the notes after them.", "values": {"conductivity_W_per_m_K": null}, "structure": {"cell": {"a": 12.834, "b": 3.895, "c": 9.562, "beta": 119.22}, "sites": [["Fr", "2a", 0, 0, 0], ["K", "4i", 0.2, 0, 0.7882], ["K", "4i", 0.4021, 0, 0.5948], ["F", "2c", 0, 0, 0.5], ["F", "4i", 0.2077, 0, 0.3209], ["F", "4i", 0.3863, 0, 0.1191]], "relaxed_in": "r²SCAN", "starting_structure": "a guess, made by putting other elements into another crystal's structure, with its cell estimated from like compounds, by learned potentials and a fit to DFT's volumes"}, "ground_state": {"method": "r²SCAN", "program": "dft", "energy_above_hull_meV_per_atom": 29, "magnetic_order": "none"}, "notes_on_the_results": {"notes": ["The conductivity isn't settled, since at 300 K the calculated widths of its phonons are on average 10.6% of their frequencies, and we trust this perturbation theory only up to 8%. Without four-phonon scattering, whose calculated rates are unsure once they are so high, the mean width would be 5.6%. The fitted force constants give no imaginary phonon.", "The solution itself came to 0.86 W/(m K), as a mean over directions. That and the figures below may be far off, and count as no values. In our tests, crystals that were too anharmonic mostly came out at 0.4 to 0.9 times their measured conductivities, but CuI at 4 times. The force constants were fitted to the forces in 142 randomly displaced supercells, with Born charges found by perturbation theory with r²SCAN.", "By direction, the solution came to 0.76 W/(m K) along a, 1.20 along b and 0.68 along c, and its principal values are 0.60, 0.77 and 1.20. The lowest lies 13° from the normal to a and b.", "The heat capacity is 1.89 MJ/(m³ K). In displacements as large as classical thermal motion's, the cubic forces are 30% of the harmonic ones. The strongest bonds set that figure, which says little of a loosely held atom. Over all the modes, most of which carry little heat, the phonons' widths are on average 10.6% of their frequencies, and would be 5.6% without four-phonon scattering. Four-phonon collisions make 21% of the scattering of those that carry the heat.", "Half of the heat is carried by phonons below 36 cm⁻¹, and nine tenths below 138, in a spectrum that reaches 311. Half is carried by free paths of over 4.9 nm, in modes that hold 1.2% of the heat capacity. Half is carried by phonons that are faster than 1.5 km/s, and half by those that live longer than 3.5 ps. These medians follow whichever modes still carry the heat, so more scattering can raise them. Those figures are of the mean over directions. In the worst one, half of the heat is carried by modes that hold 0.51% of the heat capacity, and the carriers' velocities have a median component that way of 1.1 km/s, and their lifetimes a median of 3.4 ps. In the best, those are 1.3%, 1.2 km/s and 3.2 ps.", "By frequency, in steps of 25 cm⁻¹ from zero, the shares of the heat are 37, 25, 10, 10, 6, 4, 2, 1 and 2%, with 4% above 225. By branch, counted from the lowest at each wavevector, the first 6 carry 28, 19, 18, 6, 4 and 4%, and the other 24 together 22%.", "These are the 8 modes with the largest shares of the heat on this mesh of 1,050 wavevectors, each with its number of equivalent wavevectors, its frequency, speed and lifetime, and their joint share: branch 1 at q = (0, 1/15, 0), ×2, 10 cm⁻¹, 1.7 km/s, 140 ps, 5.2%; branch 2 at q = (1/5, 1/15, −1/7), ×4, 14 cm⁻¹, 1.7 km/s, 79 ps, 4.6%; branch 1 at q = (1/5, 1/15, −1/7), ×4, 13 cm⁻¹, 1.6 km/s, 50 ps, 2.5%; branch 1 at q = (1/5, 0, −1/7), ×2, 9 cm⁻¹, 1.6 km/s, 69 ps, 2.1%; branch 3 at q = (0, 1/15, 0), ×2, 21 cm⁻¹, 3.5 km/s, 12 ps, 2.0%; branch 2 at q = (0, 0, 1/7), ×2, 12 cm⁻¹, 2.4 km/s, 24 ps, 1.6%; branch 3 at q = (1/5, 0, −1/7), ×2, 21 cm⁻¹, 3.2 km/s, 13 ps, 1.6%; branch 1 at q = (1/5, 1/15, 0), ×4, 15 cm⁻¹, 2.0 km/s, 18 ps, 1.4%. The modes nearest Γ also stand for the longer waves that the mesh misses, so their shares, and those of the lowest frequencies, depend on the mesh. The four-phonon rates are sampled at random, so the lifetime and share of a mode that is scattered mostly that way can be far off.", "It would be 26% higher without four-phonon scattering, the same with one isotope of each element, and the same by relaxation times, which treat every collision as resisting the flow. Tunnelling between modes gives 34% of it, or 0.29 W/(m K), which is left out of the shares of the heat above. Our own correction for the longest sound waves, which phono3py's mesh samples poorly, gives 8% of the conductivity. In grains of 100 nm, whose walls scatter every phonon, it is 0.76 W/(m K), or 88% as much. That includes 0.29 W/(m K) of tunnelling, which was calculated again with the walls' scattering added to the modes' widths. Of the heat in those grains, tunnelling aside, half is carried below 43 cm⁻¹ and nine tenths below 150, and the lowest three branches carry 58%. With tunnelling, the conductivity within such a grain is 0.68 W/(m K) along a, 1.04 along b and 0.59 along c. Tunnelling isn't calculated again for the mean values without four-phonon scattering and with one isotope of each element, but is held at 0.29 W/(m K).", "By the fitted force constants, the lowest optical mode at Γ is 48 cm⁻¹, moving the atoms mostly along b, with 48% of its kinetic energy on Fr, 32% on K (26% on K2) and 20% on F (13% on F2); and the lowest mode of the waves that double the cell, at q = (0, 0, 1/2), is 28 cm⁻¹, moving the atoms mostly along b, with 86% of its kinetic energy on Fr. Under 40 cm⁻¹ the fit can be off by tens of cm⁻¹, and can hide a weak instability. A mode can be low because its atoms are heavy, so these shares needn't show which atom is held most loosely.", "At 300 K its phonons are strongly damped. Heat then also shifts their frequencies, which is left out, and can change the value by a third or more.", "A separate calculation of its harmonic spectrum, by frozen waves, found no imaginary mode at its own wavevectors."]}, "run_times": {"this_property": ["Drawing of randomly displaced supercells: 1 s on 4 vCPUs (Intel Xeon).", "r²SCAN single point, 134 runs: from 22 s (30 atoms, 4 k-points) to 97 s (50 atoms, 4 k-points) on 4 vCPUs (Intel Xeon), summing to 2.0 h.", "r²SCAN single point, 12 runs (50 atoms): from 22 s (2×2×2 k-mesh) to 2.0 min (8 k-points) on 16 vCPUs (Intel Xeon), summing to 8.8 min.", "r²SCAN DFPT permittivity and Born charges with their ground state (10 atoms, 48 k-points, 96-point k-mesh for the field's response in a reduced basis, 160-point k-mesh for the sum of the electric susceptibility): 2.9 min on 16 vCPUs (Intel Xeon).", "phono3py and FourPhonon, phonon Boltzmann transport with three-phonon scattering and randomly sampled four-phonon processes, after a fit of force constants to given forces (10 atoms, 1,050 three-phonon q-points): 6.0 min on 16 vCPUs (AMD EPYC).", "Together these used 13 vCPU-hours."]}}